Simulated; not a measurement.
{"material": "amorphous Zn₄₀Sn₃₁Al₁₉Ga₁₀ oxide", "nominal_atomic_percent": {"Al": 7.74, "Ga": 4.07, "O": 59.27, "Sn": 12.63, "Zn": 16.29}, "how_its_cells_were_made": "The learned potential PET-MAD-S 1.6 cooled 6 melts of about 102 atoms (starting temperature 3100 to 3800 K) at 69 to 85 K/ps, with its pressure corrected to DFT's, to 45% of their starting temperature, and then to 300 K in a few ps. VASP, in r²SCAN+rVV10 without spin, then relaxed each glass's atoms and volume at 0 K. Springs kept the hot anions from pairing. So fast a quench leaves more disorder than a real glass has, and the composition may really crystallise or unmix.", "cell": "Number 2 of 6. One cell's values scatter about the glass's.", "atoms_in_the_cell": {"Al": 8, "Ga": 4, "O": 60, "Sn": 13, "Zn": 16}, "structure": {"method": "A learned potential's quench, last relaxed in r²SCAN+rVV10 by our DFT code.", "cubic_cell_side_angstrom": 10.854, "positions_angstrom": {"Al": [[6.86, 9.61, 2.94], [6.4, 0.95, 1.61], [9.74, 3.1, 6.98], [7.92, 8.23, 8.17], [2.59, 3.5, 10.14], [9.51, 7.35, 10.58], [5.6, 10.24, 8.92], [5.28, 2.8, 9.05]], "Ga": [[3.01, 5.03, 4.0], [9.72, 10.65, 3.88], [3.65, 0.37, 0.1], [1.18, 6.15, 8.98]], "O": [[5.53, 1.28, 5.56], [8.8, 4.37, 0.67], [9.67, 1.72, 0.45], [10.54, 10.65, 2.12], [10.24, 1.43, 7.65], [0.45, 3.39, 6.11], [3.7, 9.97, 4.65], [2.36, 4.9, 0.41], [1.85, 7.31, 1.32], [2.04, 8.21, 6.09], [4.33, 3.72, 10.16], [8.01, 1.02, 9.34], [8.65, 6.97, 9.11], [9.14, 1.63, 3.66], [1.98, 10.47, 0.4], [1.91, 1.3, 3.12], [7.19, 2.5, 1.65], [7.99, 7.37, 0.74], [7.39, 7.43, 6.73], [6.85, 8.98, 9.34], [10.02, 7.75, 5.25], [2.48, 2.09, 0.41], [9.19, 4.74, 6.14], [4.0, 3.83, 3.01], [2.19, 2.01, 8.73], [7.47, 6.58, 3.93], [6.5, 3.48, 4.53], [4.42, 2.92, 7.51], [6.25, 9.0, 4.64], [4.94, 1.05, 9.36], [4.26, 9.88, 7.62], [10.15, 6.69, 2.18], [2.54, 1.33, 6.16], [8.16, 2.28, 6.53], [6.76, 3.64, 9.52], [8.56, 9.19, 3.34], [10.2, 8.95, 0.07], [3.94, 6.59, 3.97], [10.83, 6.14, 10.46], [1.22, 5.53, 3.66], [9.0, 4.44, 3.42], [4.7, 1.08, 1.44], [0.34, 3.5, 1.93], [5.75, 8.45, 2.2], [5.14, 6.75, 10.67], [2.61, 7.23, 9.19], [9.24, 9.34, 7.65], [6.58, 0.46, 3.3], [1.87, 4.45, 8.68], [0.13, 6.78, 7.63], [6.34, 5.34, 1.84], [6.63, 10.47, 7.41], [1.46, 8.98, 3.36], [3.22, 4.24, 5.62], [8.36, 10.69, 5.43], [1.19, 9.71, 8.16], [9.59, 3.87, 8.59], [7.23, 10.29, 1.09], [0.15, 10.42, 5.26], [4.69, 9.68, 10.43]], "Sn": [[1.97, 0.11, 4.65], [5.28, 10.21, 5.85], [8.28, 5.89, 2.09], [0.95, 9.11, 1.36], [0.77, 5.45, 1.42], [8.56, 2.9, 9.96], [0.2, 8.65, 6.78], [8.08, 8.2, 5.08], [9.26, 2.92, 2.08], [6.17, 8.37, 0.27], [8.52, 0.41, 7.47], [7.39, 1.61, 4.78], [2.21, 3.26, 7.04]], "Zn": [[3.3, 2.3, 2.21], [2.83, 8.58, 7.92], [0.88, 0.64, 8.44], [9.13, 10.58, 0.54], [10.67, 4.6, 4.71], [0.89, 1.36, 1.35], [7.73, 4.9, 4.99], [3.0, 8.14, 4.4], [5.77, 4.94, 10.75], [5.87, 3.65, 2.63], [9.33, 5.73, 7.82], [5.56, 6.74, 3.07], [3.61, 0.96, 7.76], [3.26, 6.73, 0.07], [4.85, 3.14, 5.62], [0.35, 7.4, 3.77]]}}, "density": {"method": "The volume that VASP's r²SCAN+rVV10 gave after the learned potential's quench.", "known_error": "It was 4% from the measured density (root mean square) in 45 oxide glasses and dense films.", "g_per_cm3": 5.25}, "thermal_conductivity": {"method": "Calculated by the harmonic theory of Allen and Feldman, in r²SCAN+rVV10 without spin, by our plane-wave PAW DFT code. That relaxed the cell's atoms again at its volume, to 0.003 eV/Å, and found its force constants by perturbation theory, at 500 eV and Γ. They were interpolated to 4×4×4 wavevectors, with the long-ranged forces of the Born charges. A mode's diffusivity sums its couplings to the others by the heat flux, and we gave that sum's delta function a Gaussian's standard deviation of 1.1 meV, which is four spacings of the lower half of the modes. The modes have Bose–Einstein statistics, and the structure is frozen at every temperature. Anharmonicity, the long free paths of sound waves, any electrons' heat and a film's interfaces are left out.", "known_error": "It usually reads low, and it failed its check on films. For about 55 bulk oxide glasses at room temperature, it gave a median 0.8 of the measured value, and 0.65 to 1.1 for eight in ten. About a quarter of those were measured as diffusivities, which we multiplied by our own heat capacities. For 19 oxide and nitride films the median was 0.8 too, but that range was 0.5 to 1.6, and it predicted the changes between one laboratory's films no better than assuming none. In–Zn and In–Ga–Zn oxides read 0.45 to 0.75, and no oxide of Hf or Zr could be checked. Other temperatures are nearly unchecked, and the cold values can be much lower still, as Si₃N₄'s was at 100 K.", "at_300_k_w_per_m_k": 0.744, "along_x_y_and_z_at_300_k_w_per_m_k": [0.72, 0.763, 0.75], "by_temperature_w_per_m_k": {"100 K": 0.409, "150 K": 0.542, "200 K": 0.634, "250 K": 0.698, "300 K": 0.744, "400 K": 0.802, "500 K": 0.834, "600 K": 0.853}}, "dielectric_response": {"method": "Perturbation theory in r²SCAN+rVV10 by our DFT code, on a shifted 2×2×2 mesh, with the ions' part from the harmonic modes at Γ. One soft mode can dominate that part in a cell.", "known_error": "These weren't themselves checked against measurements. In 356 oxide cells both constants were a median 2% above those of a method in VASP, whose static constant erred by about 25% against measured oxides. That one was 1.6 to 1.8 times too high for five of nine films with much La or Zr, and only 0.4 to 0.6 of the four highest measured constants, those of Nb₂O₅, SrTa₂O₆, LaLuO₃ and a bismuth borate.", "electronic_dielectric_constant": 3.67, "static_dielectric_constant": 12.3, "mean_born_charges_e": {"Al": 2.8, "Ga": 2.97, "O": -1.97, "Sn": 3.87, "Zn": 2.1}}, "run_times": ["r²SCAN+rVV10 relaxation, perturbation theory with a field and Allen–Feldman sums in our DFT code (101 atoms): 599 s on 16 vCPUs (AMD EPYC)."]}